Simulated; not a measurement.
{"formula": "C7H5NO4", "space_group": "P-1", "property": "Bader charges", "method": {"name": "r²SCAN+rVV10, with Bader's analysis of the density", "program": "our DFT code", "known_error": "In our tests on over 100 crystals, our DFT code's and VASP's mean charges of an element differed by 0.01 e in the median, and by about 0.3 e at most, in perchlorates, where our DFT code's match a calculation with all the electrons."}, "notes": ["Sites are numbered by element in the order of the structure's list, and are given only where an element's atoms differ by 0.05 e or more.", "A Bader charge is not an oxidation state: in a salt it's usually smaller, and in an alloy it also counts how the atoms share the space.", "Our own script averages the atoms' charges, and gives any maximum of the density on a bond between two like atoms of a non-metal or metalloid to those atoms.", "The remaining notes are on the crystal's structure and ground state.", "In a crystal of molecules, the gap in r²SCAN+rVV10 was typically 35 to 45% narrower than by G₀W₀ in our tests."], "structure": {"cell": {"a": 4.918, "b": 7.378, "c": 10.195, "alpha": 68.28, "beta": 78.6, "gamma": 70.69}, "sites": [["C", "2i", 0.0093, 0.0688, 0.3113], ["C", "2i", 0.021, 0.3467, 0.8828], ["C", "2i", 0.0287, 0.2126, 0.8037], ["C", "2i", 0.1689, 0.7341, 0.2952], ["C", "2i", 0.1952, 0.8724, 0.3502], ["C", "2i", 0.198, 0.8764, 0.7818], ["C", "2i", 0.2132, 0.015, 0.8405], ["H", "2i", 0.0261, 0.1784, 0.3541], ["H", "2i", 0.2261, 0.3853, 0.0066], ["H", "2i", 0.3459, 0.7245, 0.8108], ["H", "2i", 0.3535, 0.824, 0.4256], ["H", "2i", 0.3647, 0.9697, 0.9185], ["O", "2i", 0.1958, 0.514, 0.1062], ["O", "2i", 0.2265, 0.3893, 0.4016], ["O", "2i", 0.2554, 0.297, 0.9462], ["O", "2i", 0.3952, 0.5027, 0.6423], ["N", "2i", 0.3466, 0.524, 0.3537]], "relaxed_in": "r²SCAN+rVV10", "starting_structure": "a measured one from the Crystallography Open Database"}, "values": {"mean_charges_e": {"C": 0.28, "H": 0.22, "O": -0.86, "N": 0.4}, "charges_of_unlike_sites_e": {"C1": -0.01, "C2": 1.69, "C3": 0.04, "C4": 0.23, "C5": 0.02, "C6": -0.02, "C7": -0.02, "H1": 0.12, "H2": 0.66, "H3": 0.1, "H4": 0.12, "H5": 0.11, "O1": -1.24, "O2": -0.47, "O3": -1.23, "O4": -0.49}, "mean_basin_volumes_Å3": {"C": 9.7, "H": 4.8, "O": 15.4, "N": 6.4}}, "ground_state": {"method": "r²SCAN+rVV10", "program": "our DFT code", "energy_above_hull_meV_per_atom": 396, "magnetic_order": "none"}, "run_times": {"this_property": ["Our DFT code, r²SCAN+rVV10 single point with Bader charges (34 atoms, 140 k-points): 21 s on 16 vCPUs (AMD EPYC)."]}}